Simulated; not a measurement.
{"material": "amorphous Ge₂₄Sb₁₃Te₆₃", "nominal_atomic_percent": {"Ge": 24.0, "Sb": 13.0, "Te": 63.0}, "how_its_cells_were_made": "A learned potential (a NEP) cooled 6 melts of about 101 atoms (starting temperature 1200 K) at 0.7 K/ps, under 0.3 GPa, and another, PET-MAD, annealed them. VASP, in r²SCAN+rVV10 without spin, then relaxed each glass's atoms and volume at 0 K. The melts were cooled under a load, which was chosen to bring six trial glasses near their measured densities. So fast a quench leaves more disorder than a real glass has, and the composition may really crystallise or unmix.", "cell": "Number 4 of 4. One cell's values scatter about the glass's.", "atoms_in_the_cell": {"Ge": 24, "Sb": 12, "Te": 62}, "structure": {"method": "A learned potential's quench, last relaxed in r²SCAN+rVV10 by our DFT code.", "cubic_cell_side_angstrom": 14.754, "positions_angstrom": {"Ge": [[9.17, 3.99, 12.91], [10.39, 8.85, 10.14], [9.22, 5.88, 2.46], [1.84, 6.31, 12.89], [10.18, 0.22, 13.31], [6.03, 3.48, 0.13], [9.07, 10.64, 12.85], [1.72, 11.65, 12.42], [11.61, 12.76, 8.18], [5.35, 2.31, 8.75], [0.74, 2.54, 1.91], [6.9, 7.2, 2.67], [8.54, 3.92, 7.91], [8.42, 12.81, 5.34], [1.49, 5.47, 5.54], [2.53, 10.5, 9.0], [2.57, 4.44, 1.32], [2.97, 14.59, 1.25], [5.25, 11.33, 12.32], [11.56, 2.78, 9.11], [5.02, 1.59, 3.78], [1.94, 9.42, 5.14], [7.59, 11.35, 9.09], [0.03, 12.48, 2.62]], "Sb": [[1.78, 9.72, 0.95], [11.88, 14.26, 3.96], [5.02, 6.23, 7.0], [5.57, 10.5, 5.13], [13.72, 0.23, 11.72], [3.16, 14.59, 10.47], [0.51, 3.35, 9.15], [12.85, 8.71, 12.91], [9.59, 12.03, 1.51], [12.18, 6.14, 7.66], [10.87, 2.45, 1.51], [8.71, 8.2, 6.34]], "Te": [[14.71, 9.81, 3.31], [0.63, 12.25, 10.11], [11.0, 3.41, 6.63], [8.13, 1.81, 14.26], [9.03, 3.41, 3.47], [12.91, 4.69, 10.34], [7.48, 9.37, 11.15], [14.66, 4.84, 14.07], [5.05, 4.12, 2.61], [14.44, 13.69, 5.24], [2.28, 1.13, 3.69], [5.97, 11.09, 0.5], [6.4, 8.42, 0.04], [9.18, 2.3, 10.08], [10.03, 9.42, 0.19], [13.18, 2.87, 3.25], [14.14, 7.39, 0.36], [6.14, 9.36, 7.72], [6.86, 5.39, 13.3], [6.02, 4.82, 9.3], [12.96, 8.76, 9.0], [8.36, 14.61, 3.22], [12.02, 2.14, 12.9], [6.91, 1.9, 6.63], [11.38, 11.47, 3.67], [1.18, 7.66, 6.97], [4.58, 12.21, 9.58], [5.84, 14.64, 1.82], [10.72, 5.08, 0.34], [11.6, 6.8, 3.06], [5.73, 1.02, 10.97], [3.71, 4.05, 5.77], [2.25, 5.59, 9.23], [11.58, 8.14, 5.49], [14.64, 11.4, 14.28], [13.25, 0.75, 8.92], [1.18, 6.19, 3.13], [6.49, 13.89, 6.89], [7.33, 5.76, 5.39], [0.08, 7.85, 11.02], [14.51, 3.74, 6.31], [2.72, 12.15, 2.48], [2.7, 11.55, 6.44], [9.9, 10.66, 7.74], [3.18, 9.5, 12.44], [0.44, 0.38, 0.35], [10.79, 6.96, 12.24], [3.59, 6.76, 0.2], [13.45, 11.49, 6.62], [3.7, 2.61, 14.04], [3.01, 1.48, 7.94], [10.36, 14.49, 6.37], [7.95, 9.49, 3.68], [9.51, 6.51, 8.79], [3.42, 4.44, 11.7], [4.06, 8.33, 4.0], [7.76, 12.8, 13.59], [9.89, 13.87, 10.82], [1.13, 2.05, 11.95], [11.2, 11.45, 11.54], [11.61, 13.56, 0.25], [3.5, 13.4, 13.28]]}}, "density": {"method": "The volume that VASP's r²SCAN+rVV10 gave after the learned potential's quench.", "known_error": "It was about 4% under the measured density in 32 chalcogenide glasses and films.", "g_per_cm3": 5.75}, "thermal_conductivity": {"method": "Calculated by the harmonic theory of Allen and Feldman, in r²SCAN+rVV10 without spin, by our plane-wave PAW DFT code. That relaxed the cell's atoms again at its volume, to 0.003 eV/Å, and found its force constants by perturbation theory, at 300 eV and Γ. They were interpolated to 4×4×4 wavevectors. The long-ranged forces of the Born charges are left out in this cell, where the filled and empty levels at that k-point, which may be a defect's, lie within 0.5 eV, and the levels there are smeared by 0.05 eV. A mode's diffusivity sums its couplings to the others by the heat flux, and we gave that sum's delta function a Gaussian's standard deviation of 0.29 meV, which is four spacings of the lower half of the modes. The modes have Bose–Einstein statistics, and the structure is frozen at every temperature. Anharmonicity, the long free paths of sound waves, any electrons' heat and a film's interfaces are left out.", "known_error": "It usually reads low, and it failed its check on changes. For about 35 chalcogenide glasses and films at room temperature, it gave a median of about 0.75 of the measured value, and 0.6 to 1.15 for eight in ten. Most bulk selenides read about 0.7, as did Ge₂Sb₂Te₅, the best-measured film, while one laboratory's films and two Te-rich glasses mostly read high. It followed the changes among bulk Ge–Ga–Se glasses, but among like tellurides it did worse than assuming none. Other temperatures are unchecked, and many such glasses soften or crystallise below 600 K.", "at_300_k_w_per_m_k": 0.155, "along_x_y_and_z_at_300_k_w_per_m_k": [0.156, 0.153, 0.157], "by_temperature_w_per_m_k": {"100 K": 0.145, "150 K": 0.151, "200 K": 0.153, "250 K": 0.154, "300 K": 0.155, "400 K": 0.156, "500 K": 0.156, "600 K": 0.156}}, "notes_on_the_results": {"remarks": ["2 of the 6 melts ended with crystallites or stacked layers, and are left out."]}, "run_times": ["r²SCAN+rVV10 relaxation, perturbation theory and Allen–Feldman sums in our DFT code (98 atoms): 1,180 s on 16 vCPUs (AMD EPYC)."]}